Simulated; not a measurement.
{"formula": "BaPd4Au8", "space_group": "I4/mmm", "property": "plasma frequency and Fermi velocity", "method": {"name": "r²SCAN", "program": "The DFT code and BoltzTraP2 26.3.1", "known_error": "In our tests on 28 metals, its plasma frequencies missed the measured ones by 13% in the median and were mostly too high, most of all in the magnets Fe and FeSn, at 1.7 and 2.6 times the measured."}, "notes": ["BoltzTraP2 interpolated the bands from 236 irreducible k-points. The sums over the Fermi surface are at 300 K, without spin–orbit coupling. The plasma frequency is Drude's, unscreened. All electrons are taken to have one mean free path λ, which isn't calculated. Correlations that make electrons heavier are left out."], "structure": {"cell": {"a": 9.331, "c": 5.589}, "sites": [["Ba", "2a", 0, 0, 0], ["Pd", "8f", 0.25, 0.25, 0.25], ["Au", "8i", 0.3457, 0, 0], ["Au", "8j", 0.2748, 0.5, 0]], "relaxed_in": "r²SCAN", "starting_structure": "a calculated one from the Alexandria database"}, "values": {"plasma_frequency_eV": 4.36, "rms_fermi_velocity_1e5_m_per_s": 6.47, "resistivity_times_mean_free_path_1e-16_ohm_m2": 17.9, "lowest_plasma_frequency_eV": 3.94, "highest_plasma_frequency_eV": 4.56, "resistivity_times_mean_free_path_along_best_axis_1e-16_ohm_m2": 17.0, "resistivity_times_mean_free_path_along_worst_axis_1e-16_ohm_m2": 20.1}, "ground_state": {"method": "r²SCAN", "program": "dft", "energy_above_hull_meV_per_atom": 31, "magnetic_order": "none"}, "notes_on_the_results": {"notes": ["The plasma frequency is 4.56 eV in the ab plane and 3.94 along c, with a root mean square of 4.36. On their own k-mesh, these sums have 0.33 states per eV and atom at the Fermi level.", "The resistivity times λ is 17.0 × 10⁻¹⁶ Ω m² in the ab plane and 20.1 along c, with a harmonic mean of 17.9."]}, "run_times": {"this_property": ["r²SCAN single point with band energies (13 atoms, 180 k-points, bands at 42 k-points): 33 s on 4 vCPUs (AMD EPYC).", "r²SCAN single point with band energies, 4 runs (13 atoms, 180 k-points): from 14 s (bands at 94 k-points) to 34 s (bands at 320 k-points) on 16 vCPUs (AMD EPYC), summing to 99 s.", "BoltzTraP2, band interpolation and Boltzmann transport, 3 runs (13 atoms, 6 bands): from 5 s (42 irreducible k-points) to 6 s (94 irreducible k-points) on 4 vCPUs (Intel Xeon), summing to 16 s.", "Together these used 30 vCPU-minutes."]}}